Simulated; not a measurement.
{"material": "Ta₂C on diamond(111)", "family": "contacts to diamond", "design": {"semiconductor": "diamond", "face": "(111)", "contact": "Ta2C", "termination": null}, "name": "Ta₂C on diamond(111)", "semiconductor": "diamond", "semiconductor_face": "(111)", "contact": "Ta2C", "contact_structure": "relaxed from COD 8101059", "contact_space_group": "P-3m1", "spin": "none, so any magnetic order is left out", "terminating_element": null, "segregated_element": null, "method": "Periodic cells of alternating semiconductor and contact, each with two interfaces and its own orientation of the contact, which takes the strain. The learned potential PET-MAD chose each cell's endings and arrangement. Our DFT code then relaxed all but the semiconductor's middle in r²SCAN (PAW, 480 eV). A barrier joins r²SCAN's Fermi level to the bulk's HSE06 band edges through the electrostatic potential in that middle, with spin–orbit coupling in the valence edge. It and the interface energy are means of the cell's two interfaces. The interface energy is against the bulk semiconductor and the strained contact, whose strain energy is the learned potential's, at the chemical potentials given, which are in the middle of any range that is left free, and against the pure element for any added atoms. That with no reservoir has each cell at the potentials that favour it least, of those that the two crystals allow. A relaxation has settled once its forces are under 0.12 eV/Å and the next step promises under 0.03 eV, or once they are under 0.35 eV/Å and two steps have gained under 0.03 eV.", "check_against_measurements": {"summary": "This method failed its comparison with measurements on such contacts. Against published hole barriers of 38 contacts on bare or terminated diamond, it was 0.62 eV off (root mean square), and 0.31 eV too high on average. The difference between two contacts or terminations was 0.66 eV off, which ties with the 0.67 eV of predicting none. Compounds and interface energies are unchecked. That comparison came before terminated faces were made to keep their order, and a rerun of most of those cases was no better. The calculated gap is 5.30 eV, against a measured 5.47 (as quoted by Baumann and Nemanich, Journal of Applied Physics 83, 2072, 1998). So these values are this method's, and aren't known to be a real contact's.", "properties": {}}, "notes": ["with one cell, the barrier is that of the arrangement found, and another search could give a different one", "every interface is clean and at 0 K; the search lets the outer 3 to 4 Å of each crystal mix, which for a reactive metal can take up most or all of the contact, as that may be only 11 Å thick", "the search is short and can miss the lowest arrangement, and the barriers have no image lowering or band bending", "the k-mesh is shifted to leave out the zone's centre, so states at a band's very edge aren't sampled; a negative barrier means that the Fermi level lies in the band, and its size is rough", "VASP supplied the band edges' small steps from the k-mesh to the true extrema, and the spin–orbit shift"], "electron_barrier_eV": 4.65, "hole_barrier_eV": 0.64, "hse06_band_gap_eV": 5.3, "interface_energy_J_per_m2": 4.24, "interface_energy_with_no_reservoir_J_per_m2": 4.24, "values_are": "means over the cells", "cells_without_a_result": 0, "barrier_standard_error_eV": 0.14, "barrier_standard_error_is": "from the 0.14 eV by which such a contact's cells usually scatter", "chemical_potentials_against_the_elements_eV": {"C": 0.0, "Ta": -1.1}, "cells": [{"contact_face": "(10-10)", "contact_strains_percent": [1.9, -6.5], "area_angstrom2": 43.9, "formula": "C180Ta30", "electron_barrier_eV": 4.65, "hole_barrier_eV": 0.64, "interface_energy_J_per_m2": 4.24, "k_mesh": [6, 4, 1], "largest_force_eV_per_angstrom": 0.303, "relaxation_settled": true, "thickest_mixed_layer_angstrom": 0.0, "contact_atoms": 48, "contact_atoms_over_3.6_angstrom_from_the_semiconductors": 28, "structure_from_the_learned_potential": {"lattice_angstrom": [[5.035, 0.0, 0.0], [0.0, 8.722, 0.0], [-1.104, -0.017, 35.361]], "species": ["C", "C", "C", "Ta", "Ta", "Ta", "Ta", "Ta", "Ta", "C", "C", "C", "C", "C", "C", "C", "C", "C", "C", "C", "C", "C", "C", "C", "C", "C", "C", "C", "C", "C", "C", "C", "C", "C", "C", "C", "C", "C", "C", "C", "C", "C", "C", "C", "C", "C", "C", "C", "C", "C", "C", "C", "C", "C", "C", "C", "C", "C", "C", "C", "C", "C", "C", "C", "C", "C", "C", "C", "C", "C", "C", "C", "C", "C", "C", "C", "C", "C", "C", "C", "C", "C", "C", "C", "C", "C", "C", "C", "C", "C", "C", "C", "C", "C", "C", "C", "C", "C", "C", "C", "C", "C", "C", "C", "C", "C", "C", "C", "C", "C", "C", "C", "C", "C", "C", "C", "C", "C", "C", "C", "C", "C", "C", "C", "C", "C", "C", "C", "C", "C", "C", "C", "C", "C", "C", "C", "C", "C", "C", "C", "C", "C", "C", "C", "C", "C", "C", "C", "C", "C", "C", "C", "C", "C", "C", "C", "C", "C", "C", "C", "C", "C", "C", "C", "C", "C", "C", "C", "C", "C", "C", "C", "C", "C", "C", "C", "C", "Ta", "Ta", "Ta", "Ta", "Ta", "Ta", "C", "C", "C", "Ta", "Ta", "Ta", "Ta", "Ta", "Ta", "C", "C", "C", "Ta", "Ta", "Ta", "Ta", "Ta", "Ta", "C", "C", "C", "Ta", "Ta", "Ta", "Ta", "Ta", "Ta"], "cartesian_positions_angstrom": [[3.103, 2.346, -14.658], [3.177, 5.266, -14.585], [3.178, 8.158, -14.568], [4.428, 3.761, -13.782], [4.601, 6.659, -13.78], [4.437, 0.9, -13.729], [1.865, 2.566, -12.699], [2.063, 5.401, -12.649], [2.04, 8.226, -12.623], [3.817, 2.166, -12.108], [4.549, 8.226, -12.068], [0.21, 4.464, -12.067], [3.756, 6.968, -11.899], [3.816, 2.175, -10.606], [0.032, 4.395, -10.571], [2.527, 4.376, -10.56], [1.272, 2.167, -10.568], [4.968, 8.637, -10.57], [1.3, 6.546, -10.514], [2.485, 8.707, -10.495], [3.791, 6.576, -10.468], [1.234, 0.711, -10.071], [0.029, 2.908, -10.072], [3.752, 0.708, -10.054], [2.531, 2.906, -10.064], [3.785, 5.098, -10.057], [1.289, 5.099, -10.008], [0.026, 7.246, -9.966], [2.512, 7.28, -9.938], [1.239, 0.729, -8.484], [3.774, 0.732, -8.492], [0.007, 2.914, -8.506], [2.531, 2.912, -8.501], [3.784, 5.08, -8.481], [1.274, 5.09, -8.462], [0.02, 7.261, -8.446], [2.517, 7.272, -8.423], [2.514, 1.462, -7.989], [5.032, 1.46, -7.974], [1.268, 3.629, -7.978], [3.787, 3.628, -7.967], [2.527, 5.813, -7.953], [0.009, 5.808, -7.952], [3.786, 8.0, -7.95], [1.259, 8.005, -7.938], [1.268, 3.636, -6.427], [5.034, 1.455, -6.425], [2.515, 1.448, -6.434], [3.781, 3.633, -6.415], [2.524, 5.815, -6.418], [5.04, 5.817, -6.416], [1.262, 8.002, -6.408], [3.78, 7.996, -6.413], [1.262, 2.183, -5.918], [3.775, 2.176, -5.915], [2.524, 4.364, -5.907], [5.042, 4.365, -5.914], [2.521, 8.723, -5.898], [3.78, 6.539, -5.9], [0.0, 0.003, -5.9], [1.264, 6.543, -5.902], [1.257, 2.178, -4.37], [3.779, 6.544, -4.361], [2.52, 4.358, -4.364], [3.777, 2.183, -4.369], [0.002, 4.354, -4.367], [0.0, 0.004, -4.359], [2.52, 8.726, -4.358], [1.263, 6.538, -4.361], [3.779, 5.088, -3.855], [1.262, 5.083, -3.848], [0.004, 7.268, -3.855], [3.779, 0.734, -3.848], [2.52, 7.268, -3.852], [1.259, 0.73, -3.847], [0.002, 2.902, -3.853], [2.517, 2.904, -3.861], [3.777, 5.088, -2.313], [1.259, 5.088, -2.313], [0.0, 7.268, -2.313], [3.777, 0.727, -2.313], [2.518, 7.268, -2.313], [1.259, 0.727, -2.313], [0.0, 2.907, -2.313], [2.518, 2.907, -2.313], [0.0, 5.814, -1.799], [2.518, 5.814, -1.799], [1.259, 7.995, -1.799], [0.0, 1.454, -1.799], [3.777, 7.995, -1.799], [2.518, 1.454, -1.799], [1.259, 3.634, -1.799], [3.777, 3.634, -1.799], [0.0, 5.814, -0.257], [2.518, 5.814, -0.257], [1.259, 7.995, -0.257], [0.0, 1.454, -0.257], [3.777, 7.995, -0.257], [2.518, 1.454, -0.257], [1.259, 3.634, -0.257], [3.777, 3.634, -0.257], [1.259, 6.541, 0.257], [3.777, 6.541, 0.257], [2.518, 8.722, 0.257], [1.259, 2.18, 0.257], [0.0, 0.0, 0.257], [3.777, 2.18, 0.257], [2.518, 4.361, 0.257], [0.0, 4.361, 0.257], [1.259, 6.541, 1.799], [3.777, 6.541, 1.799], [2.518, 8.722, 1.799], [1.259, 2.18, 1.799], [0.0, 0.0, 1.799], [3.777, 2.18, 1.799], [2.518, 4.361, 1.799], [0.0, 4.361, 1.799], [2.518, 7.268, 2.313], [0.0, 7.268, 2.313], [3.777, 0.727, 2.313], [2.518, 2.907, 2.313], [1.259, 0.727, 2.313], [0.0, 2.907, 2.313], [3.777, 5.088, 2.313], [1.259, 5.088, 2.313], [2.515, 7.269, 3.855], [-0.002, 7.276, 3.848], [3.773, 0.732, 3.864], [2.513, 2.906, 3.856], [1.258, 0.736, 3.853], [-0.002, 2.909, 3.856], [3.779, 5.087, 3.843], [1.257, 5.087, 3.852], [-0.001, 5.819, 4.359], [1.255, 8.005, 4.361], [2.523, 5.811, 4.356], [3.775, 3.634, 4.365], [2.514, 1.458, 4.376], [3.774, 7.997, 4.367], [1.254, 3.634, 4.369], [5.034, 1.455, 4.376], [-0.002, 5.816, 5.892], [1.253, 8.006, 5.899], [2.527, 5.81, 5.889], [3.77, 3.637, 5.91], [2.512, 1.457, 5.922], [1.251, 3.632, 5.92], [3.772, 8.0, 5.924], [-0.005, 1.453, 5.935], [1.269, 6.55, 6.368], [2.514, 4.358, 6.411], [5.026, 4.37, 6.423], [3.786, 6.539, 6.408], [2.504, 0.012, 6.421], [3.769, 2.183, 6.431], [5.032, -0.006, 6.451], [1.255, 2.18, 6.449], [1.294, 6.552, 7.858], [2.504, 4.362, 7.969], [5.007, 4.392, 7.984], [3.76, 2.188, 7.984], [3.786, 6.53, 7.974], [2.51, 0.01, 7.975], [1.244, 2.201, 8.029], [5.025, 8.701, 8.043], [1.259, 5.134, 8.421], [2.537, 7.277, 8.409], [3.733, 5.096, 8.498], [2.507, 2.917, 8.5], [0.071, 7.203, 8.489], [3.758, 0.717, 8.496], [5.01, 2.945, 8.519], [1.22, 0.726, 8.542], [1.272, 5.512, 9.843], [0.458, 6.768, 9.984], [4.799, 3.015, 10.014], [1.252, 0.727, 10.046], [2.971, 6.76, 10.53], [2.951, 3.93, 10.578], [3.189, 1.097, 10.658], [0.595, 8.15, 11.661], [0.418, 5.177, 11.713], [0.6, 2.288, 11.722], [1.853, 6.689, 12.492], [1.847, 3.794, 12.525], [1.931, 0.878, 12.594], [3.195, 2.374, 13.427], [3.121, 5.265, 13.428], [3.187, 8.149, 13.4], [0.612, 3.788, 14.407], [0.613, 6.702, 14.378], [0.636, 0.881, 14.398], [1.925, 5.252, 15.282], [1.944, 8.149, 15.272], [1.941, 2.34, 15.284], [3.242, 3.796, 16.177], [3.248, 6.701, 16.174], [3.247, 0.883, 16.174], [0.678, 5.25, 17.118], [0.684, 8.152, 17.116], [0.676, 2.337, 17.127], [1.999, 6.705, 18.014], [1.983, 0.88, 18.022], [1.977, 3.794, 18.02], [3.308, 5.242, 18.892], [3.316, 8.155, 18.911], [3.289, 2.336, 18.896], [0.8, 6.718, 19.864], [0.742, 0.881, 19.894], [0.728, 3.823, 19.878]]}, "structure_relaxed_in_r2scan": {"lattice_angstrom": [[5.035, 0.0, 0.0], [0.0, 8.722, 0.0], [-1.025, 0.004, 35.403]], "species": ["C", "C", "C", "Ta", "Ta", "Ta", "Ta", "Ta", "Ta", "C", "C", "C", "C", "C", "C", "C", "C", "C", "C", "C", "C", "C", "C", "C", "C", "C", "C", "C", "C", "C", "C", "C", "C", "C", "C", "C", "C", "C", "C", "C", "C", "C", "C", "C", "C", "C", "C", "C", "C", "C", "C", "C", "C", "C", "C", "C", "C", "C", "C", "C", "C", "C", "C", "C", "C", "C", "C", "C", "C", "C", "C", "C", "C", "C", "C", "C", "C", "C", "C", "C", "C", "C", "C", "C", "C", "C", "C", "C", "C", "C", "C", "C", "C", "C", "C", "C", "C", "C", "C", "C", "C", "C", "C", "C", "C", "C", "C", "C", "C", "C", "C", "C", "C", "C", "C", "C", "C", "C", "C", "C", "C", "C", "C", "C", "C", "C", "C", "C", "C", "C", "C", "C", "C", "C", "C", "C", "C", "C", "C", "C", "C", "C", "C", "C", "C", "C", "C", "C", "C", "C", "C", "C", "C", "C", "C", "C", "C", "C", "C", "C", "C", "C", "C", "C", "C", "C", "C", "C", "C", "C", "C", "C", "C", "C", "C", "C", "C", "Ta", "Ta", "Ta", "Ta", "Ta", "Ta", "C", "C", "C", "Ta", "Ta", "Ta", "Ta", "Ta", "Ta", "C", "C", "C", "Ta", "Ta", "Ta", "Ta", "Ta", "Ta", "C", "C", "C", "Ta", "Ta", "Ta", "Ta", "Ta", "Ta"], "cartesian_positions_angstrom": [[3.102, 2.317, -14.69], [3.178, 5.234, -14.592], [3.161, 8.117, -14.566], [4.439, 3.728, -13.785], [4.574, 6.629, -13.773], [4.434, 0.882, -13.747], [1.85, 2.537, -12.677], [2.032, 5.343, -12.655], [2.017, 8.171, -12.629], [3.836, 2.162, -12.129], [4.573, 8.213, -12.066], [0.222, 4.445, -12.057], [3.752, 6.958, -11.896], [3.803, 2.168, -10.608], [0.023, 4.393, -10.565], [2.513, 4.374, -10.56], [1.251, 2.168, -10.577], [4.97, 8.64, -10.567], [1.297, 6.547, -10.502], [2.471, 8.702, -10.51], [3.784, 6.564, -10.458], [1.22, 0.714, -10.082], [0.014, 2.908, -10.072], [3.745, 0.7, -10.064], [2.522, 2.901, -10.075], [3.774, 5.088, -10.054], [1.274, 5.099, -10.013], [0.024, 7.244, -9.974], [2.511, 7.274, -9.942], [1.232, 0.725, -8.498], [3.768, 0.728, -8.496], [-0.002, 2.909, -8.509], [2.522, 2.903, -8.503], [3.778, 5.087, -8.48], [1.267, 5.091, -8.465], [0.011, 7.262, -8.448], [2.514, 7.268, -8.427], [2.506, 1.45, -7.989], [5.026, 1.457, -7.983], [1.261, 3.632, -7.985], [3.777, 3.631, -7.983], [2.52, 5.811, -7.941], [0.004, 5.81, -7.951], [3.779, 7.995, -7.952], [1.253, 8.002, -7.944], [1.256, 3.63, -6.433], [5.027, 1.458, -6.431], [2.509, 1.454, -6.433], [3.774, 3.635, -6.432], [2.518, 5.812, -6.408], [5.034, 5.812, -6.413], [1.253, 7.998, -6.41], [3.778, 7.998, -6.413], [1.253, 2.181, -5.914], [3.77, 2.184, -5.92], [2.515, 4.357, -5.913], [5.033, 4.358, -5.914], [2.514, 8.724, -5.909], [3.776, 6.539, -5.9], [-0.003, 0.007, -5.902], [1.256, 6.539, -5.897], [1.257, 2.179, -4.367], [3.778, 6.543, -4.362], [2.517, 4.356, -4.37], [3.777, 2.183, -4.374], [0.0, 4.355, -4.372], [-0.003, 0.004, -4.362], [2.518, 8.726, -4.369], [1.262, 6.539, -4.357], [3.775, 5.086, -3.858], [1.259, 5.082, -3.854], [0.001, 7.269, -3.853], [3.774, 0.733, -3.852], [2.52, 7.272, -3.852], [1.259, 0.728, -3.852], [-0.0, 2.905, -3.855], [2.517, 2.904, -3.859], [3.777, 5.088, -2.313], [1.259, 5.088, -2.313], [0.0, 7.268, -2.313], [3.777, 0.727, -2.313], [2.518, 7.268, -2.313], [1.259, 0.727, -2.313], [0.0, 2.907, -2.313], [2.518, 2.907, -2.313], [0.0, 5.814, -1.799], [2.518, 5.814, -1.799], [1.259, 7.995, -1.799], [0.0, 1.454, -1.799], [3.777, 7.995, -1.799], [2.518, 1.454, -1.799], [1.259, 3.634, -1.799], [3.777, 3.634, -1.799], [0.0, 5.814, -0.257], [2.518, 5.814, -0.257], [1.259, 7.995, -0.257], [0.0, 1.454, -0.257], [3.777, 7.995, -0.257], [2.518, 1.454, -0.257], [1.259, 3.634, -0.257], [3.777, 3.634, -0.257], [1.259, 6.541, 0.257], [3.777, 6.541, 0.257], [2.518, 8.722, 0.257], [1.259, 2.18, 0.257], [0.0, 0.0, 0.257], [3.777, 2.18, 0.257], [2.518, 4.361, 0.257], [0.0, 4.361, 0.257], [1.259, 6.541, 1.799], [3.777, 6.541, 1.799], [2.518, 8.722, 1.799], [1.259, 2.18, 1.799], [0.0, 0.0, 1.799], [3.777, 2.18, 1.799], [2.518, 4.361, 1.799], [0.0, 4.361, 1.799], [2.518, 7.268, 2.313], [0.0, 7.268, 2.313], [3.777, 0.727, 2.313], [2.518, 2.907, 2.313], [1.259, 0.727, 2.313], [0.0, 2.907, 2.313], [3.777, 5.088, 2.313], [1.259, 5.088, 2.313], [2.521, 7.269, 3.854], [-0.001, 7.271, 3.852], [3.775, 0.728, 3.861], [2.518, 2.908, 3.858], [1.26, 0.729, 3.859], [-0.0, 2.903, 3.858], [3.781, 5.082, 3.845], [1.263, 5.082, 3.85], [0.003, 5.812, 4.353], [1.259, 7.999, 4.363], [2.526, 5.811, 4.355], [3.779, 3.632, 4.367], [2.517, 1.458, 4.376], [3.777, 7.998, 4.375], [1.255, 3.629, 4.371], [5.034, 1.45, 4.381], [0.005, 5.814, 5.886], [1.258, 8.001, 5.901], [2.53, 5.814, 5.893], [3.775, 3.632, 5.909], [2.514, 1.455, 5.926], [1.255, 3.633, 5.92], [3.776, 7.994, 5.928], [-0.0, 1.448, 5.938], [1.268, 6.548, 6.37], [2.518, 4.359, 6.412], [5.028, 4.369, 6.422], [3.797, 6.536, 6.409], [2.508, 0.006, 6.428], [3.775, 2.178, 6.43], [5.035, -0.013, 6.454], [1.254, 2.182, 6.454], [1.298, 6.546, 7.86], [2.504, 4.359, 7.968], [5.007, 4.386, 7.984], [3.761, 2.184, 7.976], [3.788, 6.529, 7.978], [2.516, 0.002, 7.988], [1.248, 2.192, 8.036], [5.03, 8.692, 8.048], [1.258, 5.123, 8.41], [2.538, 7.268, 8.43], [3.734, 5.094, 8.475], [2.511, 2.91, 8.505], [0.069, 7.194, 8.491], [3.765, 0.718, 8.503], [5.011, 2.941, 8.514], [1.23, 0.72, 8.553], [1.275, 5.501, 9.85], [0.438, 6.755, 9.993], [4.775, 3.018, 10.005], [1.226, 0.723, 10.073], [2.98, 6.719, 10.554], [2.942, 3.888, 10.589], [3.193, 1.075, 10.643], [0.576, 8.149, 11.68], [0.424, 5.172, 11.713], [0.552, 2.274, 11.737], [1.84, 6.667, 12.506], [1.818, 3.78, 12.536], [1.9, 0.865, 12.631], [3.17, 2.351, 13.421], [3.117, 5.234, 13.436], [3.168, 8.119, 13.411], [0.627, 3.772, 14.439], [0.624, 6.681, 14.402], [0.636, 0.86, 14.447], [1.94, 5.231, 15.296], [1.947, 8.126, 15.287], [1.941, 2.322, 15.305], [3.251, 3.774, 16.18], [3.249, 6.682, 16.182], [3.239, 0.86, 16.184], [0.727, 5.228, 17.159], [0.73, 8.132, 17.163], [0.728, 2.32, 17.169], [2.043, 6.686, 18.046], [2.025, 0.858, 18.054], [2.033, 3.777, 18.048], [3.35, 5.226, 18.91], [3.359, 8.136, 18.938], [3.337, 2.312, 18.902], [0.86, 6.686, 19.903], [0.813, 0.855, 19.932], [0.8, 3.803, 19.931]]}}], "run_times": ["structure search with the learned potential PET-MAD, 2 runs (107 to 210 atoms): 839 to 1,372 s each on 16 vCPUs (AMD EPYC).", "r²SCAN relaxation in our DFT code (210 atoms): 402 s on 16 vCPUs (AMD EPYC).", "r²SCAN single point in our DFT code (210 atoms): 835 s on 16 vCPUs (AMD EPYC)."]}